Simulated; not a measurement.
{"formula": "NbV2S", "space_group": "Cmcm", "property": "plasma frequency and Fermi velocity", "method": {"name": "r²SCAN", "program": "The DFT code and BoltzTraP2 26.3.1", "known_error": "In our tests on 28 metals, its plasma frequencies missed the measured ones by 13% in the median and were mostly too high, most of all in the magnets Fe and FeSn, at 1.7 and 2.6 times the measured."}, "notes": ["BoltzTraP2 interpolated the bands from 810 irreducible k-points. The sums over the Fermi surface are at 300 K, without spin–orbit coupling. The plasma frequency is Drude's, unscreened. All electrons are taken to have one mean free path λ, which isn't calculated. Correlations that make electrons heavier are left out."], "structure": {"cell": {"a": 3.283, "b": 9.221, "c": 7.227}, "sites": [["Nb", "4c", 0, 0.0462, 0.25], ["V", "8f", 0, 0.3515, 0.0537], ["S", "4c", 0, 0.7615, 0.25]], "relaxed_in": "r²SCAN", "starting_structure": "a calculated one from the Alexandria database"}, "values": {"plasma_frequency_eV": 3.89, "rms_fermi_velocity_1e5_m_per_s": 3.0, "resistivity_times_mean_free_path_1e-16_ohm_m2": 10.5, "lowest_plasma_frequency_eV": 3.61, "highest_plasma_frequency_eV": 4.36, "resistivity_times_mean_free_path_along_best_axis_1e-16_ohm_m2": 9.34, "resistivity_times_mean_free_path_along_worst_axis_1e-16_ohm_m2": 11.8}, "ground_state": {"method": "r²SCAN", "program": "dft", "energy_above_hull_meV_per_atom": 50, "magnetic_order": "none"}, "notes_on_the_results": {"notes": ["The plasma frequency is 4.36 eV along c, 3.66 along b and 3.61 along a, with a root mean square of 3.89. On their own k-mesh, these sums have 0.88 states per eV and atom at the Fermi level.", "The resistivity times λ is 9.34 × 10⁻¹⁶ Ω m² along c, 10.7 along b and 11.8 along a, with a harmonic mean of 10.5."]}, "run_times": {"this_property": ["r²SCAN single point with band energies (8 atoms, 432 k-points, bands at 144 k-points): 19 s on 4 vCPUs (AMD EPYC).", "r²SCAN single point with band energies, 4 runs (8 atoms, 432 k-points): from 9 s (bands at 320 k-points) to 15 s (bands at 810 k-points) on 16 vCPUs (AMD EPYC), summing to 44 s.", "BoltzTraP2, band interpolation and Boltzmann transport, 3 runs (8 atoms, 7 bands): from 3 s (144 irreducible k-points) to 5 s (810 irreducible k-points) on 4 vCPUs (Intel Xeon), summing to 13 s.", "Together these used 14 vCPU-minutes."]}}